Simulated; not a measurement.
{"formula": "NiTiO3", "space_group": "R-3", "property": "the optical frequencies, with the atoms that move in each", "method": {"name": "lattice dynamics at Γ, starting from the crystal as relaxed in PBE0", "program": "our DFT code", "run_in": "PBE0", "as_run": ["Our DFT code calculated the vibrations at Γ by perturbation theory in PBE0, for the relaxed crystal, in its magnetic order. The force constants come from a coarser k-mesh than usual, on which soft polar vibrations come out too soft."], "in_general": "The harmonic frequencies at the zone centre of the primitive cell are calculated in the ground state's own method and magnetic order, for a metal or an insulator. They leave out the longitudinal shift, anharmonicity and the rest of the zone, so they can't show that a crystal is stable. Against 15 or more crystals' measurements, r²SCAN's and HSE06's highest frequency was typically 2 or 3% off, more if soft. Our DFT code gives the force constants, or VASP the forces on displaced atoms, from which our own scripts take them. The scripts impose the crystal's symmetry and the acoustic sum rule, and find the modes."}, "notes": ["Our DFT code calculated the vibrations at Γ by perturbation theory in PBE0, for the relaxed crystal, in its magnetic order. The force constants come from a coarser k-mesh than usual, on which soft polar vibrations come out too soft."], "structure": {"cell": {"a": 5.021, "c": 13.784}, "sites": [["Ni", "6c", 0, 0, 0.1499], ["Ti", "6c", 0, 0, 0.3561], ["O", "18f", 0.0174, 0.702, 0.2537]], "relaxed_in": "PBE0", "starting_structure": "a measured one from the Crystallography Open Database"}, "values": {"lowest_optical_vibration_at_Γ_in_cm⁻¹": 192, "highest_vibration_at_Γ_without_the_longitudinal_shift_in_cm⁻¹": 726}, "notes_on_the_results": {"notes": ["Optical vibrations at Γ in cm⁻¹, each with the element that has the largest share of its kinetic energy: 192 (82% Ni), 230 (×2, 92% Ni), 235 (×2, 49% Ni), 249 (81% Ti), 279 (55% Ni), 294 (×2, 96% O), 306 (×2, 80% O), 343 (×2, 51% Ti), 382 (62% O), 396 (99% O), 433 (×2, 94% O), 471 (×2, 70% O), 479 (99% O), 499 (70% O), 541 (×2, 87% O), 616 (×2, 86% O), 706 (96% O), 726 (99% O). In a polar crystal these are the transverse frequencies.", "Each element's frequency in cm⁻¹, if one of its atoms moved in every primitive cell, all in step, with the other atoms held, as a root mean square over sites and directions: Ni 223, Ti 346 and O 468. The root mean square of all the frequencies at Γ, with the three acoustic ones as zero, is 407 cm⁻¹."]}, "run_times": {"this_calculation": ["Our DFT code, PBE0 DFPT Γ-point phonons with their ground state (20 atoms, 25 k-points, spin-polarised): 45 min on 32 vCPUs (Intel Xeon)."]}}